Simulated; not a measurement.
{"formula": "La2Au3Al4Si", "space_group": "P-4m2", "property": "relaxed structure and formation energy", "method": {"name": "r²SCAN", "program": "our DFT code", "known_error": "On alloys and other crystals with few anions or none in our tests, it missed measured formation enthalpies by 0.05 eV per atom and volumes by 1.5% on average. Its competing phases and elements may have used any of our builds. Put on one zero, their energies agreed within 0.13 meV per atom in nine of ten, but about one magnetic run in fifty ended in another state."}, "notes": ["A learned potential took the relaxation's first steps, and DFT finished it. No distortion of lower symmetry was looked for, except any that an order of spins or orbitals brings, so the crystal may be unstable against one.", "The values with spin–orbit coupling rest on a further run, with no atom moved. All the others leave it out. In our tests on six compounds, our DFT code and VASP differed by 0.01 eV per atom on average in the coupling's effect on the formation energy.", "The hull is built from a list of measured and predicted phases of these elements, in the same method. Most of those were relaxed by a learned potential and then loosely by DFT, which in a few left the potential's cell as it was.", "In our tests the cohesive energies of 22 transition metals missed by 0.4 eV per atom on average, and a compound carries its elements' errors in proportion.", "The states at the Fermi level are averaged over about 0.1 eV.", "A label such as Au1 counts that element's sites, in the structure's order.", "The formation energy is relative to double hcp La, fcc Au, fcc Al and diamond Si.", "Our list of phases has no other structure of this formula, so none was compared."], "structure": {"cell": {"a": 4.427, "c": 10.438}, "sites": [["La", "2g", 0, 0.5, 0.2454], ["Au", "1a", 0, 0, 0], ["Au", "2g", 0, 0.5, 0.6298], ["Al", "1c", 0.5, 0.5, 0.5], ["Al", "1d", 0, 0, 0.5], ["Al", "2g", 0, 0.5, 0.8702], ["Si", "1b", 0.5, 0.5, 0]], "relaxed_in": "r²SCAN", "before_relaxation": {"source": "a calculated one from the Alexandria database", "space_group": "P-4m2", "cell": {"a": 4.47, "c": 10.384}, "sites": [["La", "2g", 0, 0.5, 0.2433], ["Au", "1a", 0, 0, 0], ["Au", "2g", 0, 0.5, 0.6296], ["Al", "1c", 0.5, 0.5, 0.5], ["Al", "1d", 0, 0, 0.5], ["Al", "2g", 0, 0.5, 0.8725], ["Si", "1b", 0.5, 0.5, 0]]}}, "values": {"formation_energy_eV_per_atom": -0.763, "energy_above_hull_meV_per_atom": 28, "cohesive_energy_eV_per_atom": 4.48, "band_gap_eV": 0.0, "states_at_fermi_level_per_eV_per_atom": 0.35, "unenhanced_sommerfeld_coefficient_mJ_per_K2_per_mol_of_atoms": 0.83, "density_g_per_cm3": 8.15, "volume_Å3_per_atom": 20.46, "magnetic_order": "none", "formation_energy_with_spin_orbit_eV_per_atom": -0.793, "band_gap_with_spin_orbit_eV": 0.0, "states_at_fermi_level_with_spin_orbit_per_eV_per_atom": 0.37, "dimensions_of_bonding": 3, "is_polar": false, "nearest_neighbours_Å": {"Au–Al": 2.51, "Al–Si": 2.6, "La–Al": 3.36}, "neighbours": {"La": "8 Al (4 at 3.36 and 4 at 3.46 Å), 6 Au at 3.39 Å and 2 Si at 3.39 Å", "Au1": "4 Al at 2.60 Å, 4 Si at 3.13 Å and 4 La at 3.39 Å", "Au2": "5 Al (1 at 2.51 and 4 at 2.60 Å) and 4 La at 3.39 Å", "Al1 and Al2": "4 Au at 2.60 Å, 4 Al at 3.13 Å and 4 La at 3.46 Å", "Al3": "3 Au (1 at 2.51 and 2 at 2.60 Å), 2 Si at 2.60 Å and 4 La at 3.36 Å", "Si": "4 Al at 2.60 Å, 4 Au at 3.13 Å and 4 La at 3.39 Å [distorted cuboctahedron]"}, "lowest_mixture_of_other_formulas": [{"formula": "La2Au3Al4Si2", "space_group": "Cmmm", "share_of_atoms": 0.4, "formation_energy_eV_per_atom": -0.77, "structure_is_by_analogy": true}, {"formula": "La2Au3Al5", "space_group": "Ibam", "share_of_atoms": 0.364, "formation_energy_eV_per_atom": -0.779, "structure_is_from": "OQMD"}, {"formula": "LaAu2Al2", "space_group": "P4/nmm", "share_of_atoms": 0.182, "formation_energy_eV_per_atom": -0.83, "structure_is_by_analogy": true}, {"formula": "La2AuSi3", "space_group": "Fmmm", "share_of_atoms": 0.054, "formation_energy_eV_per_atom": -0.906, "structure_is_from": "Alexandria"}], "energy_above_that_mixture_meV_per_atom": 28}, "notes_on_the_results": {"notes": ["No lower state came from starting with parallel or opposed spins."]}, "run_times": {"relaxation_and_ground_state": ["The learned potential PET-MAD, first guess at the structure, which DFT may not use (10 atoms): 15 s on 4 vCPUs (AMD EPYC).", "Our DFT code, r²SCAN single point, 8 runs (10 atoms): from 11 s (196 k-points, light settings) to 28 s (192 k-points, spin-polarised, light settings) on 4 vCPUs (AMD EPYC), summing to 2.5 min.", "Our DFT code, r²SCAN single point, 4 runs (20 atoms, spin-polarised, light settings): from 15 s (98 k-points) to 25 s (96 k-points) on 16 vCPUs (AMD EPYC), summing to 80 s.", "Our DFT code, r²SCAN relaxation (10 atoms, 196 k-points, 5 steps): 11 s on 16 vCPUs (AMD EPYC).", "Our DFT code, r²SCAN single point with band energies (10 atoms, 256 k-points, bands at 121 k-points): 15 s on 16 vCPUs (AMD EPYC).", "Our DFT code, r²SCAN single point with density of states (10 atoms, 147 k-points, 1,176-point k-mesh for the density of states): 9 s on 16 vCPUs (AMD EPYC).", "Our DFT code, r²SCAN+SOC single point with density of states (10 atoms, 147 k-points, 1,176-point k-mesh for the density of states): 38 s on 16 vCPUs (AMD EPYC).", "Together these used 52 vCPU-minutes."]}}